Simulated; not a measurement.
{"formula": "FeTe2", "space_group": "C2/m", "property": "orbital make-up of the electronic states", "method": {"name": "r²SCAN, with Löwdin's projections of the states", "program": "our DFT code", "known_error": "In our tests on 61 crystals, our DFT code and VASP agreed within 0.05 eV on a centre and 1 point on a share nine times in ten, but another choice of orbitals often changes a share by 10 to 60% of itself, and typically moves a centre by 0.1 eV, or by 0.3 for an early metal's d and 0.7 for a metal's p."}, "notes": ["Our DFT code projects the states on free atoms' orbitals, made orthogonal by Löwdin's method, and our own script averages over energy, so counts and shares are approximate.", "A shell's centre is the mean energy of the middle 80% of its filled states, over all its element's atoms, and its marks are the means around their 10% and 90% points. Its count includes its share of the bonds, so a formally empty shell has one too.", "Energies are from the Fermi level, and states are counted down to −12 eV, or −17 for Te 5s and Te 5p. A shell may have gaps between its marks, so its centre is a mean and needn't be a level. Weight in a distant band can pull a mark far out, and the centre too.", "Densities of states are of both spins, and are converged to about 5%, except beside narrow peaks and in dips. Those at the Fermi level are averaged over about 0.1 eV, so beside a steep edge they take in its tail.", "The rest of the states lies in shells that aren't named, such as most elements' outer s, or in no orbital, as between the atoms. Most metals' empty p shells aren't projected on, so their neighbours' counts and shares take in part of that weight.", "These states are calculated without spin–orbit coupling, which would split Te 5p.", "The remaining notes are on the crystal's structure and ground state.", "r²SCAN can give a metal moments that are too large, or that the real one lacks, and can choose the wrong order."], "caution": "The crystal's structure or ground state is in some doubt; see the notes after the results.", "values": {"filled_shells": {"Fe 3d": {"electrons_per_atom": 6.6, "centre_eV": -3.23, "lower_mark_eV": -4.8, "upper_mark_eV": -0.7}, "Te 5s": {"electrons_per_atom": 1.9, "centre_eV": -11.69, "lower_mark_eV": -13.0, "upper_mark_eV": -8.1}, "Te 5p": {"electrons_per_atom": 4.4, "centre_eV": -3.38, "lower_mark_eV": -5.7, "upper_mark_eV": -1.0}}, "states_at_the_fermi_level_per_eV_per_atom": 0.49, "mean_states_per_eV_per_atom_in_ranges_from_the_fermi_level": {"−1.5 to 0 eV": 0.67, "−0.3 to 0 eV": 0.49, "0 to 0.3 eV": 0.55, "0 to 1.5 eV": 0.82}, "shares_at_the_fermi_level_percent": {"Fe 3d": 54, "Te 5p": 40, "Te 5s": 2, "the rest": 5}, "states_at_the_fermi_level_per_eV_per_atom_of_its_element": {"Fe 3d": 0.78, "Te 5s": 0.013, "Te 5p": 0.29}}, "structure": {"cell": {"a": 20.41, "b": 3.938, "c": 5.691, "beta": 93.84}, "sites": [["Fe", "2a", 0, 0, 0], ["Fe", "4i", 0.3424, 0, 0.4557], ["Te", "4i", 0.1207, 0, 0.8375], ["Te", "4i", 0.2086, 0, 0.2816], ["Te", "4i", 0.4571, 0, 0.691]], "relaxed_in": "r²SCAN", "starting_structure": "a calculated one from the Alexandria database"}, "ground_state": {"method": "r²SCAN", "program": "our DFT code", "energy_above_hull_meV_per_atom": 55, "magnetic_order": "antiferromagnetic"}, "notes_on_the_results": {"notes": ["Within 1.5 eV of the Fermi level the density of states, per eV and atom and averaged over about 0.1 eV, is highest (1.13) at +0.60 eV. Within 1.5 eV of the Fermi level it is lowest (0.47) at −0.10 eV.", "The remaining notes are on the crystal's structure and ground state.", "Another structure of this formula, one from the Materials Project in space group Pnnm, lies 30 meV per atom below the crystal."]}, "run_times": {"this_property": ["Our DFT code, r²SCAN single point with density of states (18 atoms, 162 k-points, 816-point k-mesh for the density of states, spin-polarised): 5.8 min on 16 vCPUs (Intel Xeon)."]}}